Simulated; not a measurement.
{"formula": "Ni4In3Ga2", "space_group": "C2/m", "property": "optical response and colour of a metal", "method": {"name": "r²SCAN", "program": "dft", "known_error": "In our tests on 21 metals, its reflectance near 633 nm missed the measured one by 4 percentage points in the median, but by 19 to 28 in copper, TiN and AuAl₂, and in an earlier test by 38 in VN."}, "notes": ["The spectrum is that of independent particles, without local fields or spin–orbit coupling. The free electrons' damping isn't calculated, but taken as 0.1 eV. The transitions between bands are smeared by 0.1 eV, and their lifetimes, which would smooth peaks and dips, are left out.", "A reflectance is a flat surface's at normal incidence, and the colour is that of its mirror reflection in daylight. They and ε are means over polarisations. The film is free-standing and has that mean ε, and the sunlight is AM1.5G. The sphere is far smaller than the wavelength, and a value for a range is a mean over photon energy. The dip is the lowest clear local minimum from 390 to 750 nm, and its place is only rough.", "The lowest plasmon is taken as the first energy at which ε₁ rises through zero with an ε₂ under 2, or under 5 if that zero is sharp. The strongest peak of energy loss can lie far higher. Over 8 eV ε₁ often grazes zero, so the plasmon can be many eV wide, and another zero could have counted. Its energy hasn't been tested against measurement."], "structure": {"cell": {"a": 9.102, "b": 3.785, "c": 8.288, "beta": 97.64}, "sites": [["Ni", "4i", 0.0954, 0, 0.6205], ["Ni", "4i", 0.2847, 0, 0.9097], ["In", "2a", 0, 0, 0], ["In", "4i", 0.378, 0, 0.6141], ["Ga", "4i", 0.3319, 0, 0.2096]], "relaxed_in": "r²SCAN", "starting_structure": "a calculated one from the Alexandria database"}, "values": {"unscreened_plasma_energy_of_free_electrons_eV": 4.51, "least_unscreened_plasma_energy_over_polarisations_eV": 3.71, "polarisation_of_plasmon_and_onset": "in the direction in which the crystal conducts best", "lowest_plasmon_eV": 13.67, "interband_onset_eV": null, "reflectance_percent": {"450 nm": 47, "550 nm": 51, "633 nm": 53, "650 nm": 53}, "permittivity_at_633_nm": {"ε1": -1.4, "ε2": 16}, "dip_in_reflectance": {"wavelength_nm": 410, "reflectance_percent": 46}, "interband_ε2": {"0.5 eV": 83, "0.75 eV": 49, "1 eV": 38, "1.25 eV": 24, "1.5 eV": 19, "2 eV": 16, "3 eV": 14, "5 eV": 9.2}, "plasmonic_quality_−ε1/ε2_at_633_nm": 0.09, "colour_CIELAB": {"L*": 77, "a*": 0, "b*": 4, "C*": 4}, "sunlight_absorbed_by_an_opaque_piece_percent": 40, "daylight_through_a_10_nm_film_percent": 28, "width_of_hyperbolic_range_eV": 0.0, "absorption_of_a_small_sphere_in_water_um2_per_um3": {"400 to 700 nm": 16, "700 to 1350 nm": 5.7}, "mean_interband_ε2_from_800_to_2500_nm": 39}, "ground_state": {"method": "r²SCAN", "program": "dft", "energy_above_hull_meV_per_atom": 107, "magnetic_order": "none"}, "notes_on_the_results": {"notes": ["The free electrons' plasma energy is 4.51 eV (5.6 along b, 4.0 at 27° from c and 3.7 at 34° from a). The plasmon is given for light polarised in the direction in which the crystal conducts best. That polarisation's ε₁ first rises through zero at 2.71 eV, but with an ε₂ of 12 that is too damped to count as a plasmon. The lowest zero that is sharp, or has little loss, is the plasmon at 13.67 eV.", "For light polarised in the direction in which the crystal conducts best, the ε₂ of the transitions between bands is already over 1 at 0.3 eV, the lowest energy that is looked at, so no onset is given. A clear window, in which it stays under 1 just above the plasmon, is looked for only where the plasmon lies under 5 eV.", "At 633 nm, by axis, ε is −6.8 + 15i along b, −2.5 + 19i at 32° from a and 5.0 + 14i at 39° from c. Depending on the polarisation, the reflectance runs from 43 to 60%, a contrast of 16 points by the unrounded values.", "The absorption of a small sphere of it in water has no strong, clear peak between 0.5 and 5 eV, but rises to 57 μm² per μm³ by 5 eV. The sphere's plasmon needs ε₁ near −3.5 and a small ε₂.", "From 1.75 eV to 2.84 eV, ε₁ is negative for one polarisation and positive for another, and that is the widest of several such stretches. But to count as hyperbolic it has to be larger in size than ε₂ in both, and no such range is 0.05 eV wide. Within that stretch it comes nearest at 2.01 eV, where ε is −6.2 + 15i along b and 5.6 + 15i at 38° from c."]}, "run_times": {"this_property": ["r²SCAN single point with independent-particle optics (9 atoms, 450 k-points, 225-point k-mesh for the optics, 134 bands, k·p interpolation between the k-points): 2.8 min on 4 vCPUs (AMD EPYC)."]}}